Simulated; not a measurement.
{"formula": "Bi2MnF12", "space_group": "P1", "property": "spontaneous polarisation and its reversal", "method": {"name": "r²SCAN+U (U = 1.7 eV on Mn), with a search for a non-polar structure from which the Berry phase could be followed, at 0 K", "program": "The DFT code, with our own scripts for that search", "known_error": "The error of these figures isn't known, since our tests against measurement counted no such run."}, "notes": ["The search went on to far references, which take a large shear, or a shift of over 1.2 Å for some atom or 0.56 Å as a root mean square.", "Of six far references that were found, DFT was given only the two that a learned potential, PET-OMat, chose after relaxing each itself. No value here is the potential's.", "References were sought only in the crystal's primitive cell. An antipolar order that needs a larger cell wasn't tried, and could lie far lower, even below the crystal.", "The values leave out spin–orbit coupling.", "The remaining notes are on the crystal's structure and ground state.", "In our tests on five chlorides and bromides, the gap in r²SCAN with a U was up to 1.5 eV too narrow. We have tested no fluoride, whose gap may be several eV too narrow.", "r²SCAN+U can choose the wrong magnetic order, or give one to a crystal that really has none."], "caution": "Some of these results are doubtful; see the notes after them.", "structure": {"cell": {"a": 5.171, "b": 5.176, "c": 8.285, "alpha": 101.7, "beta": 97.57, "gamma": 108.77}, "sites": [["Bi", "1a", 0, 0, 0], ["Bi", "1a", 0.3809, -0.0401, 0.6522], ["Mn", "1a", 0.7003, 0.5283, 0.3178], ["F", "1a", 0.0134, 0.7588, 0.7196], ["F", "1a", 0.0876, 0.6926, 0.4176], ["F", "1a", 0.1988, 0.7416, 0.0536], ["F", "1a", 0.2312, 0.2201, 0.5634], ["F", "1a", 0.3335, 0.3553, 0.2193], ["F", "1a", 0.3668, 0.208, 0.8892], ["F", "1a", 0.5128, 0.7297, 0.7919], ["F", "1a", 0.6026, 0.7725, 0.4848], ["F", "1a", 0.6736, 0.2853, 0.4384], ["F", "1a", 0.754, 0.796, 0.1992], ["F", "1a", 0.7855, 0.313, 0.1558], ["F", "1a", 0.7799, 0.2187, 0.7466]], "relaxed_in": "r²SCAN+U (U = 1.7 eV on Mn)", "starting_structure": "a calculated one from the Open Quantum Materials Database"}, "values": {"spontaneous_polarisation_μC_per_cm2": null, "switching_barrier_upper_bound_meV_per_atom": null, "polar_well_depth_upper_bound_meV_per_atom": null, "ideal_switching_field_upper_bound_MV_per_cm": null}, "ground_state": {"method": "r²SCAN+U", "program": "dft", "energy_above_hull_meV_per_atom": 28, "magnetic_order": "ferromagnetic", "kind_of_order_is_decided_in_this_method": false}, "notes_on_the_results": {"notes": ["No polarisation or barrier is given. The reference is a non-polar structure halfway to the reversed crystal, but it came out with no gap, or one under 0.15 eV, which in a magnet may be a failing of the calculation. Each atom is taken straight to a nearby place of its kind in the reversed copy, so routes on which a group turns far, and most on which layers slide, aren't tried.", "Relaxed with its symmetry held, the reference has space group P-1, and came out 37.4 meV per atom above the crystal.", "With its own axes and origin, it has a = 5.118 Å, b = 5.173 Å, c = 7.973 Å, alpha = 97.37°, beta = 99.51° and gamma = 110.14°, with Bi at 2i (0.4926, 0.7058, 0.3287), Mn at 1a (0, 0, 0), F at 2i (0.1811, 0.3773, 0.0907), F at 2i (0.2308, 0.918, 0.1674), F at 2i (0.2492, 0.4837, 0.7487), F at 2i (0.2535, 0.0256, 0.864), F at 2i (0.2692, 0.3286, 0.4178) and F at 2i (0.2712, 0.8622, 0.5182).", "This reference did relax, but we give no depth for the polar well where a calculation on its route failed or is in doubt.", "A far one, in space group P-1, lies 37.4 meV per atom above the crystal. It gives no polarisation, since it came out with no gap, or one under 0.15 eV, which in a magnet may be a failing of the calculation.", "The remaining notes are on the crystal's structure and ground state.", "The crystal's relaxation moved far from the starting structure.", "Learned potentials relaxed some other structures of this formula and put them higher, and DFT didn't calculate them, so one may still be lower.", "The magnetic order is undecided, since the lowest states are too close to rank with confidence.", "The gap depends on the order: in r²SCAN+U and on the same k-points, another state, with opposed spins and no net moment, has a gap that is 0.05 eV wider."]}, "run_times": {"this_property": ["r²SCAN+U relaxation, 7 runs (15 atoms, spin-polarised): from 23 s (60 k-points, 9 steps) to 85 s (252 k-points, 5 steps) on 16 vCPUs (AMD EPYC), summing to 6.7 min.", "r²SCAN+U single point, 2 runs (15 atoms, 540 k-points, spin-polarised): 33 to 42 s each on 16 vCPUs (AMD EPYC).", "The learned potential PET-OMat, screening of polarisation-switching paths (15 atoms, 6 paths): 46 s on 4 vCPUs (Intel Xeon).", "Together these used 2.2 vCPU-hours."]}}